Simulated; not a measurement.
{"reaction": "SnMe2(NMe2)2 → SnMe(NMe2)2 + Me", "what": "Loss of Me from bis(dimethylamido)dimethyltin as a radical, in the gas", "ligands": {"Me": "methyl", "NMe2": "dimethylamido"}, "about": "Each species is calculated as one uncharged molecule in vacuum, in its lowest form found, whatever its form in a real solid, liquid or vapour. Molecules are chosen to fill series, and some have never been made.", "series": ["Loss of Me from MMe2(NMe2)2 as a radical, in the gas", "Loss of X from Sn(NMe2)2X2 as a radical, in the gas", "Loss of Me from SnMe2Z2 as a radical, in the gas", "Loss of Me from SnMeₙ(NMe2)₄₋ₙ as a radical, in the gas"], "method": {"program": "The DFT code, in Gaussian basis sets, with all electrons and scalar relativity (X2C).", "structures": "Shapes, conformers and spins were searched with the learned potential OrbMol-v2. The lowest few of each spin were then relaxed in PBE0-D3(BJ), which also gave the harmonic vibrations. That used x2c-TZVPPall on C and H, and the energies' basis on other atoms.", "energies": "Single points on those structures, each with a search for lower electronic states, in x2c-TZVPPall (quadruple zeta from K on) with added diffuse functions, and with no counterpoise correction. Open shells are unrestricted, and so is a singlet where that lowers it. Each species has the spin that is lowest in ωB97M-V, which is the main method. ωB97M(2) is a double hybrid.", "CCSD(T)": "On restricted Hartree–Fock orbitals, in x2c-TZVPPall, plus MP2's change on going to x2c-QZVPPall with added diffuse functions. Hf to Hg instead have cc-pwCVTZ-PP and cc-pwCVQZ-PP, with core potentials. The valence is correlated, with any shells just under it, and the rest is frozen. It isn't extrapolated to a complete basis.", "thermal_terms": "An ideal gas at 1 bar, of rigid rotors with PBE0-D3(BJ)'s unscaled harmonic vibrations. The entropy of modes under about 100 cm⁻¹ is damped by Grimme's formula. Only one conformer counts, so entropies and free energies of floppy molecules are rough. All the methods share these terms, and the spin–orbit shift.", "charges_and_bond_orders": "Intrinsic charges and spin populations come from the DFT code's own form of intrinsic atomic orbitals, and bond orders are Wiberg–Mayer indices in similar orbitals.", "spin_orbit_coupling": "Its shift is that of self-consistent two-component PBE0, in a triple-zeta basis with spin–orbit core potentials on heavy atoms. A light degenerate radical has its first-order lowering instead, and a free F, Cl or Br atom has its hydride's shift plus that lowering (an atom's from the DFT code's built-in PBE atom)."}, "check_against_measurements": "On 36 measured main-group bond enthalpies (nearly all to H, halogens or alkyls, and none of them to Ga or In), ωB97M-V is off by a mean of 10 kJ/mol (3.1%), and passes the marks that were set beforehand. Its changes between like molecules are 18% off, and 40 of the 40 clear ones have the right sign. The other methods' mean errors are PBE0-D3(BJ) 4.7% on 39, r²SCAN-D4 5.4% on 39, ωB97M(2) 3.3%, CCSD(T) 3.3% on 38. Cases that the two ωB97M functionals were probably fitted to don't count for those.", "check_of_the_search": "Of 139 random reactions that were searched again, with 2.5 times the effort and other random starts, 0 of 263 species and 2 of 32 saddles came out over 4 kJ/mol lower. The largest fall in a barrier was 41 kJ/mol (13%). The reaction enthalpies moved by a mean of 0.1 kJ/mol (0.04%). That leaves out 1 whose repeat hadn't ended.", "products_less_reactants": {"enthalpy_at_298_K_kJ_per_mol": {"ωB97M-V": 276.1, "PBE0-D3(BJ)": 258.6, "r²SCAN-D4": 229.0, "ωB97M(2)": 278.7, "CCSD(T)": 274.2}, "agreement": "The 5 values agree on its sign. They span 50 kJ/mol, or 18% of ωB97M-V's.", "its_parts_kJ_per_mol": {"ωB97M-V electronic energy": 290.5, "spin–orbit shift": -0.1, "PBE0-D3(BJ) zero-point energy": -18.0, "heating to 298 K": 3.7}, "PBE0-D3(BJ)_entropy_at_298_K_J_per_mol_K": 158, "ωB97M-V_Gibbs_energy_at_1_bar_kJ_per_mol": {"298 K": 229, "500 K": 195, "700 K": 161}, "D3(BJ)_dispersion's_part_of_PBE0's_value_kJ_per_mol": 10.9}, "the_broken_bond_in_PBE0-D3(BJ)": {"ligand": "Me", "distances_Å": {"Sn–C": 2.133}, "bond_order": 0.88, "relaxed_force_constant_N_per_m": 221, "ligand's_intrinsic_charge_e": -0.27, "ligand's_Bader_charge_e": -0.37, "electronic_energy_to_part_the_unrelaxed_fragments_kJ_per_mol": 338, "their_relaxation_afterwards_kJ_per_mol": {"the rest": -34, "the ligand": -31}}, "ceilings_on_the_rate": {"method": "A rough ceiling, as no path was searched: the equilibrium constant, times the rate at which the two products would rejoin if every collision of hard spheres 5 Å across did so, and at most kT/h. A barrier to rejoining, a change of spin or the need to line up makes the real rate lower, perhaps by powers of ten. It's the forward rate alone, in the high-pressure limit, so a small molecule at a reactor's pressure can be far slower, and a surface far faster. The rates aren't checked against measurements, and an error of 10 kJ/mol changes one 8-fold at 300 °C. The methods share their entropies, whose error can be tenfold too, and isn't in the spread.", "200 °C": {"log10_of_the_rate_per_s": {"ωB97M-V": -12.0, "PBE0-D3(BJ)": -10.1, "r²SCAN-D4": -6.8, "ωB97M(2)": -12.3, "CCSD(T)": -11.8}, "spread_across_methods_in_powers_of_ten": 5.5, "in_ωB97M-V": {"set_by": "the products' parting", "ΔH_kJ_per_mol": 276, "log10_of_the_prefactor_of_exp(−ΔH/RT)_per_s": 18.5}}, "300 °C": {"log10_of_the_rate_per_s": {"ωB97M-V": -6.7, "PBE0-D3(BJ)": -5.1, "r²SCAN-D4": -2.4, "ωB97M(2)": -6.9, "CCSD(T)": -6.5}, "spread_across_methods_in_powers_of_ten": 4.5, "in_ωB97M-V": {"set_by": "the products' parting", "ΔH_kJ_per_mol": 276, "log10_of_the_prefactor_of_exp(−ΔH/RT)_per_s": 18.4}}, "400 °C": {"log10_of_the_rate_per_s": {"ωB97M-V": -2.9, "PBE0-D3(BJ)": -1.6, "r²SCAN-D4": 0.7, "ωB97M(2)": -3.1, "CCSD(T)": -2.8}, "spread_across_methods_in_powers_of_ten": 3.9, "in_ωB97M-V": {"set_by": "the products' parting", "ΔH_kJ_per_mol": 275, "log10_of_the_prefactor_of_exp(−ΔH/RT)_per_s": 18.4}}}, "species": [{"species": "SnMe2(NMe2)2", "name": "bis(dimethylamido)dimethyltin", "formula": "C6H18N2Sn", "spin": "singlet", "starts_relaxed": {"by the learned potential": 32, "by DFT, until clearly higher": 3}, "in_PBE0-D3(BJ)": {"bonds_to_the_centre": [{"ligand": "Me", "count": 2, "distances_Å": {"Sn–C": 2.133}, "bond_order": 0.88, "relaxed_force_constant_N_per_m": 221, "ligand's_intrinsic_charge_e": -0.27}, {"ligand": "NMe2", "count": 2, "distances_Å": {"Sn–N": 2.043}, "bond_order": 0.76, "relaxed_force_constant_N_per_m": 246, "ligand's_intrinsic_charge_e": -0.4}], "angles_degrees": {"C–Sn–C": [117], "C–Sn–N": [107], "N–Sn–N": [112]}, "centre's_charge_e": {"intrinsic": 1.34, "Bader": 1.88}, "dipole_moment_D": 0.59, "highest_filled_level_eV": -5.46, "orbital_gap_eV": 5.11, "zero_point_energy_kJ_per_mol": 616.3, "entropy_at_298_K_J_per_mol_K": 521, "strongest_harmonic_infrared_bands_[cm⁻¹,km/mol]": [[994, 101], [1233, 145], [2938, 121], [2943, 278], [2999, 272]], "atoms_Å": "Sn 0.000 0.000 0.000; C -1.466 1.521 0.293; H -1.303 2.008 1.253; H -1.398 2.265 -0.501; H -2.466 1.088 0.286; C 2.038 0.544 0.313; H 2.270 1.435 -0.270; H 2.212 0.752 1.368; H 2.702 -0.261 -0.002; C 0.626 -2.441 1.660; N -0.416 -1.509 1.313; C -1.697 -2.157 1.191; H 0.414 -2.911 2.630; H 0.749 -3.258 0.929; H 1.588 -1.932 1.753; H -2.479 -1.433 0.946; H -1.982 -2.631 2.140; H -1.719 -2.945 0.420; C 0.634 -1.733 -2.357; N -0.180 -0.620 -1.938; C -1.487 -0.653 -2.541; H 0.202 -2.715 -2.099; H 0.773 -1.721 -3.447; H 1.628 -1.681 -1.906; H -1.407 -0.594 -3.636; H -2.055 -1.571 -2.312; H -2.088 0.199 -2.216"}}, {"species": "SnMe(NMe2)2", "name": "bis(dimethylamido)(methyl)tin", "formula": "C5H15N2Sn", "spin": "doublet", "⟨S²⟩_in_ωB97M-V": 0.76, "starts_relaxed": {"by the learned potential": 32, "by DFT, until clearly higher": 2}, "in_PBE0-D3(BJ)": {"bonds_to_the_centre": [{"ligand": "Me", "count": 1, "distances_Å": {"Sn–C": 2.175}, "bond_order": 0.88, "relaxed_force_constant_N_per_m": 176, "ligand's_intrinsic_charge_e": -0.27}, {"ligand": "NMe2", "count": 1, "distances_Å": {"Sn–N": 2.059}, "bond_order": 0.86, "relaxed_force_constant_N_per_m": 216, "ligand's_intrinsic_charge_e": -0.32}, {"ligand": "NMe2", "count": 1, "distances_Å": {"Sn–N": 2.074}, "bond_order": 0.87, "relaxed_force_constant_N_per_m": 193, "ligand's_intrinsic_charge_e": -0.28}], "angles_degrees": {"C–Sn–N": [102, 104], "N–Sn–N": [101]}, "centre's_charge_e": {"intrinsic": 0.86, "Bader": 1.31}, "centre's_intrinsic_spin_population": 0.45, "dipole_moment_D": 0.15, "highest_filled_level_eV": -5.09, "orbital_gap_eV": 2.42, "zero_point_energy_kJ_per_mol": 520.0, "entropy_at_298_K_J_per_mol_K": 484, "strongest_harmonic_infrared_bands_[cm⁻¹,km/mol]": [[977, 95], [2956, 547], [2963, 99], [3001, 95], [3011, 95]], "atoms_Å": "Sn 0.000 0.000 0.000; C -0.426 0.357 -2.103; H -0.799 1.376 -2.205; H 0.497 0.251 -2.672; H -1.162 -0.353 -2.476; C -2.899 0.859 0.353; N -1.608 0.822 0.990; C -1.720 0.672 2.418; H -2.801 0.950 -0.730; H -3.471 1.730 0.703; H -3.513 -0.031 0.566; H -2.284 -0.227 2.714; H -0.735 0.611 2.886; H -2.242 1.535 2.854; C 2.811 1.123 -0.070; N 1.472 1.413 0.371; C 1.447 2.199 1.576; H 3.411 0.578 0.676; H 2.799 0.528 -0.986; H 3.343 2.059 -0.289; H 1.913 1.698 2.439; H 0.420 2.458 1.837; H 2.000 3.135 1.416"}}, {"species": "Me", "name": "methyl radical", "formula": "CH3", "smiles": "[CH3]", "spin": "doublet", "⟨S²⟩_in_ωB97M-V": 0.753}], "run_times": ["search over shapes, conformers and spins, with the learned potential OrbMol-v2, 3 runs (4 to 27 atoms): 14 to 375 s each on 4 vCPUs (AMD EPYC).", "PBE0-D3(BJ) relaxations and vibrations, in the DFT code (27 atoms): 362 s on 16 vCPUs (AMD EPYC).", "single points in four functionals, with PBE0's charges and bond orders, in the DFT code (27 atoms): 119 s on 16 vCPUs (AMD EPYC).", "PBE0-D3(BJ) relaxations and vibrations, in the DFT code (23 atoms): 324 s on 8 vCPUs (AMD EPYC).", "single points in four functionals, with PBE0's charges and bond orders, in the DFT code (23 atoms): 107 s on 8 vCPUs (AMD EPYC).", "PBE0-D3(BJ) relaxations and vibrations, in the DFT code (4 atoms): 14 s on 4 vCPUs (Intel Xeon).", "single points in four functionals, with PBE0's charges and bond orders, in the DFT code (4 atoms): 15 s on 4 vCPUs (AMD EPYC).", "PBE0 single points without and with spin–orbit coupling, in the DFT code, 2 runs (23 to 27 atoms): 22 to 65 s each on 8 vCPUs (AMD EPYC).", "CCSD(T) in a triple-zeta basis, and MP2 in a quadruple-zeta one, in the DFT code, 2 runs (23 to 27 atoms): 32 to 59 s each on one H200.", "PBE0 single points without and with spin–orbit coupling, in the DFT code (4 atoms): 3 s on 4 vCPUs (AMD EPYC).", "CCSD(T) in a triple-zeta basis, and MP2 in a quadruple-zeta one, in the DFT code (4 atoms): 4 s on 4 vCPUs (AMD EPYC).", "PBE0-D3(BJ) single points of the two unrelaxed fragments, in the DFT code (23 atoms): 17 s on 8 vCPUs (AMD EPYC)."]}